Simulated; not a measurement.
{"formula": "Nb4Ni2C", "space_group": "Fd-3m", "property": "Bader charges", "method": {"name": "r²SCAN, with Bader's analysis of the density", "program": "our DFT code", "known_error": "In our tests on over 100 crystals, our DFT code's and VASP's mean charges of an element differed by 0.01 e in the median, and by about 0.3 e at most, in perchlorates, where our DFT code's match a calculation with all the electrons."}, "notes": ["Sites are numbered by element in the order of the structure's list, and are given only where an element's atoms differ by 0.05 e or more.", "A Bader charge is not an oxidation state: in a salt it's usually smaller, and in an alloy it also counts how the atoms share the space.", "Our own script averages the atoms' charges, and gives any maximum of the density on a bond between two like atoms of a non-metal or metalloid to those atoms.", "Electrons between the atoms, as in an electride, count as an atom's unless the density has a maximum there."], "values": {"mean_charges_e": {"Nb": 0.95, "Ni": -0.93, "C": -1.96}, "charges_of_unlike_sites_e": {"Nb1": 0.69, "Nb2": 1.04}, "mean_basin_volumes_Å3": {"Nb": 14.7, "Ni": 14.6, "C": 11.2}}, "structure": {"origin_choice": 2, "cell": {"a": 11.66}, "sites": [["Nb", "16c", 0, 0, 0], ["Nb", "48f", 0.4414, 0.125, 0.125], ["Ni", "32e", 0.2038, 0.2038, 0.2038], ["C", "16d", 0.5, 0.5, 0.5]], "relaxed_in": "r²SCAN", "starting_structure": "a calculated one from the Materials Project"}, "ground_state": {"method": "r²SCAN", "program": "our DFT code", "energy_above_hull_meV_per_atom": 0, "magnetic_order": "none"}, "run_times": {"this_property": ["Our DFT code, r²SCAN single point with Bader charges (28 atoms, 6×6×6 k-mesh): 78 s on 4 vCPUs (AMD EPYC)."]}}